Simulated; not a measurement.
{"formula": "MgCdTe2", "space_group": "Pmn2_1", "property": "Pockels effect", "method": {"name": "r²SCAN perturbation theory for χ⁽²⁾, the Raman tensors and the Born charges, and r²SCAN+rVV10 finite displacements for the vibrations at Γ, in a clamped cell at 0 K and at low optical frequency", "program": "The DFT code, with our own scripts for combining those by Veithen, Gonze and Ghosez's formula", "known_error": "In our tests on ten bulk crystals with gaps over 1.5 eV in r²SCAN, a main entry was typically 16% from the measured one and 0.6 to 1.3 times it, but three or four times off against films of AlN and GaN, and other entries were rougher."}, "notes": ["r is in Voigt's notation, with x, y and z along a, b and c. Symmetry gives the entries that aren't listed, and all change sign in the inverted crystal.", "Each largest value is over all polarisations of the light and directions of the field. The field's sense, which isn't given, is the one that makes r positive, and its parts' signs follow that.", "A field E changes the refractive index n by −n³rE/2.", "The values leave out spin–orbit coupling.", "The remaining notes are on the crystal's structure and ground state.", "The gap in r²SCAN+rVV10 is typically 20 to 30% too narrow, by our tests.", "With spin–orbit coupling a gap in r²SCAN+rVV10 is usually too narrow, so it needn't be nearer the real one than the gap without."], "values": {"largest_r_pm_per_V": 4.06, "largest_n3r_pm_per_V": 60.3, "largest_n3r_over_the_permittivity_along_the_field_pm_per_V": 6.83, "of_the_largest_r": {"light_polarised": "along c", "field": "along c", "electrons_part_pm_per_V": 3.52, "ions_part_pm_per_V": 0.53, "clamped_permittivity_along_the_field": 8.83, "vibrations_that_give_most": [{"frequency_cm-1": 51, "part_pm_per_V": 0.49, "kinetic_energy": "66% on Te and 24% on Cd"}, {"frequency_cm-1": 242, "part_pm_per_V": -0.2, "kinetic_energy": "84% on Mg and 16% on Te"}, {"frequency_cm-1": 142, "part_pm_per_V": 0.17, "kinetic_energy": "55% on Te and 45% on Cd"}]}, "r_pm_per_V": {"r33": -4.06, "r13": 1.97, "r51": 1.86, "r23": 1.69, "r42": 1.62}, "electrons_parts_pm_per_V": {"r33": -3.52, "r13": 1.59, "r51": 1.58, "r23": 1.43, "r42": 1.4}, "ions_parts_pm_per_V": {"r33": -0.53, "r13": 0.38, "r51": 0.28, "r23": 0.26, "r42": 0.21}, "refractive_indices_for_light_polarised": {"along a": 2.449, "along b": 2.435, "along c": 2.458}}, "structure": {"cell": {"a": 4.587, "b": 7.908, "c": 7.498}, "sites": [["Mg", "2a", 0, 0.0815, 0], ["Cd", "2a", 0, 0.4142, 0.4996], ["Te", "2a", 0, 0.0777, 0.372], ["Te", "2a", 0, 0.4134, 0.8768]], "relaxed_in": "r²SCAN+rVV10", "starting_structure": "a calculated one from the Alexandria database"}, "ground_state": {"method": "r²SCAN+rVV10", "program": "dft", "energy_above_hull_meV_per_atom": 3, "magnetic_order": "none"}, "notes_on_the_results": {"notes": ["The electrons' response keeps r²SCAN's own gap, which is about 2.1 eV on its k-mesh, though a mesh can miss the band edges. The cell is clamped, as above its acoustic resonances, so the part that a piezoelectric strain adds is left out.", "The product n³r is largest for about the same light and field as r.", "The ratio of n³r to the clamped permittivity along the field is largest for about the same light and field as r."]}, "run_times": {"this_property": ["r²SCAN DFPT Raman tensors and χ⁽²⁾ with their ground state (8 atoms, 45 k-points, 324-point k-mesh for the density and further k-points of its own for the field's response): 5.0 min on 16 vCPUs (AMD EPYC).", "r²SCAN+rVV10 finite-difference Γ-point phonons with their ground state (8 atoms, 54 k-points): 45 s on 16 vCPUs (AMD EPYC).", "r²SCAN DFPT permittivity and Born charges with their ground state (8 atoms, 54 k-points, further k-points of its own for the field's response): 40 s on 16 vCPUs (AMD EPYC).", "Together these used 1.7 vCPU-hours."]}}